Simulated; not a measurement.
{"layers_of": "I", "formula": "I", "series": "Only the coverage changes.", "face": "Cu(111)", "about": "Part of a network of reactions for the thermal atomic layer deposition of Cu on itself. The slab was cut from the crystal at rev-vdW-DF2's lattice (a = 3.608 Å), and is 6.2 Å thick, with its lowest 50% of atoms held. In rev-vdW-DF2's tests of this slab with Cl, CO and an adatom, a finer k-mesh than the energies' moved an energy of adsorption by up to 0.02 eV (1.4%), a wider cell (where the site was the same) by 0.03 eV (2.2%), and more held layers by 0.04 eV (3.0%), where the percentages are of those energies' mean size.", "method": "Plane-wave PAW DFT in our DFT code. rev-vdW-DF2 made the structures and vibrations, from starts that learned potentials proposed, and r²SCAN+rVV10, optB88-vdW and RPBE are single points on those structures. optB88-vdW is close kin to rev-vdW-DF2, so their agreement shows little. RPBE has no dispersion, so it binds large fragments too weakly, to the slab and to each other. A star marks what is adsorbed. Energies are electronic, with no zero-point energy unless they say so. PET-MAD ran with D3 dispersion. The slab is Cu64, with its lowest 32 atoms held, in a cell of 0.90 nm² by 22.5 Å, with a dipole correction. Its k-mesh is 2×2 shifted for structures and 4×4 shifted for energies, which are extrapolated from a Gaussian smearing of 0.2 eV. Each energy had a search for lower electronic states. rev-vdW-DF2's also tested for a magnet, and the other methods have spin only where it found one. Each layer is the lowest that was found with every copy whole and touching the slab, and with no atom of the slab over about 1.8 Å from its site. It has to repeat with the cell, so an order that doesn't fit is missed. Copies may not come within bonding distance, of about 1.25 single bonds, except by metal, Si or B atoms, or as bare P. Nothing here tests a layer against breaking up, or against a compound of the film.", "known_errors": ["Against 9 binding energies of H, O and small molecules on Ru, Rh and Ir, derived from measurements, the mean absolute error was 0.33 eV (29% of the mean size) in rev-vdW-DF2, 0.49 (43%) in r²SCAN+rVV10, 0.33 (29%) in optB88-vdW and 0.29 (25%) in RPBE. In rev-vdW-DF2, all of them were too strong. RPBE's error is mostly that of NH₃ and two alkanes, which it binds too weakly or not at all. In rev-vdW-DF2, 7 differences between them of over 0.2 eV (0.61 on average) were 25% off, and 100% had the right sign. So rev-vdW-DF2 missed our pass mark (0.2 eV and 25%, with differences under 50% off and 85% right in sign). Trends between faces are barely tested. No measured case had a halogen, a precursor or a large ligand, or was on Mo or a compound.", "Against the 7 densest layers seen in vacuum on Ru and Rh, the mean absolute error was 0.10 of a layer (17% of the mean size) in rev-vdW-DF2, 0.14 (23%) in r²SCAN+rVV10, 0.10 (17%) in optB88-vdW and 0.08 (14%) in RPBE. Ours end where one more molecule binds by under 30 kT, partly at assumed temperatures, and Cl's and Br's were 56% and 31% too dense in rev-vdW-DF2, though slow sticking may limit the measured ones. Against 2 measured falls of binding with coverage on Ru, the mean absolute error was 0.18 eV (41% of the mean size) in rev-vdW-DF2, 0.15 (34%) in r²SCAN+rVV10, 0.18 (40%) in optB88-vdW and 0.07 (16%) in RPBE. So rev-vdW-DF2 met our pass mark (20% in the layers, and 0.2 eV and 50% in the falls). No measured case was of a large ligand, or on Mo or a compound.", "For 42 random fragments and faces, a search twice as long from another seed differed by 0.010 eV a copy on average over 216 counts (4% of their mean change with coverage), and 0.24 at worst, where no atom of the slab had moved by over 0.8 Å. Where one had, it was 0.037 eV a copy on average over 69 counts (11% of their mean change with coverage), and 0.23 at worst.", "In 54 random cases with no spin in the narrower cells, VASP's r²SCAN+rVV10 gave the changes in a copy's mean energy with coverage within 0.011 eV of this program's on average (2.4% of their mean size), and 0.05 eV at worst."], "search": "At each count the learned potential PET-MAD began 64 to 80 relaxations, of ordered and random arrangements and of changes to the lowest. Another learned potential also ranked the lowest, with short anneals. DFT relaxed up to 4 of each count, and a lower one may exist.", "reaction": "½ I2(g) → I*", "how_to_read": "A further copy's energy is the mean for those added since the row before. Structures have z from the clean slab's highest atom. Only the last listed copy vibrates, with everything else still, and it needn't be a typical one.", "clean_face_in_rev-vdW-DF2": {"sides_Å": [[10.2, 0.0], [-5.1, 8.84]], "repeats_of_its_smallest_cell": 16, "work_function_eV": 5.02, "highest_atoms_Å": "Cu -0.03 1.49 -2.06; Cu -1.30 3.70 -2.06; Cu -2.58 5.91 -2.06; Cu -3.85 8.12 -2.06; Cu 2.52 1.49 -2.06; Cu 1.25 3.70 -2.06; Cu -0.03 5.91 -2.06; Cu -1.30 8.12 -2.06; Cu 5.08 1.49 -2.06; Cu 3.80 3.70 -2.06; Cu 2.52 5.91 -2.06; Cu 1.25 8.12 -2.06; Cu 7.63 1.49 -2.06; Cu 6.35 3.70 -2.06; Cu 5.07 5.91 -2.06; Cu 3.80 8.12 -2.06; Cu 1.24 0.75 0.00; Cu -0.03 2.96 0.00; Cu -1.31 5.17 0.00; Cu -2.58 7.38 0.00; Cu 3.80 0.75 0.00; Cu 2.52 2.96 0.00; Cu 1.24 5.17 0.00; Cu -0.03 7.38 0.00; Cu 6.35 0.75 0.00; Cu 5.07 2.96 0.00; Cu 3.80 5.17 0.00; Cu 2.52 7.38 0.00; Cu 8.90 0.75 0.00; Cu 7.62 2.96 0.00; Cu 6.35 5.17 0.00; Cu 5.07 7.38 0.00"}, "layers": [{"copies": 1, "per_nm²": 1.1, "each_further_copy_eV": {"rev-vdW-DF2": -1.73, "r²SCAN+rVV10": -2.08, "optB88-vdW": -1.72, "RPBE": -1.23, "range": "0.85 eV, 50% of their mean size (0.36 eV without RPBE)", "signs": "agree"}, "in_rev-vdW-DF2": {"copies_by_their_bonds": {"I to 3 Cu": 1}, "bonds_to_the_slab_Å": {"I–Cu": "2.68"}, "mean_bader_charge_e": -0.25, "work_function_eV": 4.9, "largest_move_of_a_slab_atom_Å": 0.05, "the_last_copy's_wavenumbers_cm-1": "43 43 110", "structure_Å": "I 2.52 5.91 2.24"}}, {"copies": 2, "per_nm²": 2.2, "each_further_copy_eV": {"rev-vdW-DF2": -1.76, "r²SCAN+rVV10": -2.1, "optB88-vdW": -1.76, "RPBE": -1.24, "range": "0.86 eV, 50% of their mean size (0.34 eV without RPBE)", "signs": "agree"}, "mean_of_all_copies_eV": {"rev-vdW-DF2": -1.75, "r²SCAN+rVV10": -2.09, "optB88-vdW": -1.74, "RPBE": -1.24}, "in_rev-vdW-DF2": {"copies_by_their_bonds": {"I to 3 Cu": 2}, "bonds_to_the_slab_Å": {"I–Cu": "2.67 to 2.69"}, "to_the_nearest_other_copy_Å": "5.10", "mean_bader_charge_e": -0.25, "work_function_eV": 4.85, "largest_move_of_a_slab_atom_Å": 0.06, "the_last_copy's_wavenumbers_cm-1": "41 44 109", "structure_Å": "I -0.03 4.42 2.25; I 5.07 4.42 2.25"}}, {"copies": 3, "per_nm²": 3.3, "each_further_copy_eV": {"rev-vdW-DF2": -1.77, "r²SCAN+rVV10": -2.08, "optB88-vdW": -1.77, "RPBE": -1.23, "range": "0.85 eV, 50% of their mean size (0.31 eV without RPBE)", "signs": "agree"}, "mean_of_all_copies_eV": {"rev-vdW-DF2": -1.75, "r²SCAN+rVV10": -2.09, "optB88-vdW": -1.75, "RPBE": -1.23}, "in_rev-vdW-DF2": {"copies_by_their_bonds": {"I to 3 Cu": 3}, "bonds_to_the_slab_Å": {"I–Cu": "2.68 to 2.70"}, "to_the_nearest_other_copy_Å": "5.08", "mean_bader_charge_e": -0.25, "work_function_eV": 4.84, "largest_move_of_a_slab_atom_Å": 0.05, "the_last_copy's_wavenumbers_cm-1": "39 41 108", "structure_Å": "I -0.04 4.43 2.26; I 5.08 4.43 2.25; I 7.62 0.03 2.26"}}, {"copies": 4, "per_nm²": 4.4, "each_further_copy_eV": {"rev-vdW-DF2": -1.78, "r²SCAN+rVV10": -2.09, "optB88-vdW": -1.77, "RPBE": -1.18, "range": "0.91 eV, 53% of their mean size (0.32 eV without RPBE)", "signs": "agree"}, "mean_of_all_copies_eV": {"rev-vdW-DF2": -1.76, "r²SCAN+rVV10": -2.09, "optB88-vdW": -1.75, "RPBE": -1.22}, "in_rev-vdW-DF2": {"copies_by_their_bonds": {"I to 3 Cu": 4}, "bonds_to_the_slab_Å": {"I–Cu": "2.68 to 2.70"}, "to_the_nearest_other_copy_Å": "4.42", "mean_bader_charge_e": -0.25, "work_function_eV": 4.85, "largest_move_of_a_slab_atom_Å": 0.04, "the_last_copy's_wavenumbers_cm-1": "42 50 110", "structure_Å": "I -1.30 3.65 2.25; I 3.81 3.65 2.25; I -6.40 8.07 2.25; I -1.30 8.07 2.25"}}, {"copies": 5, "per_nm²": 5.5, "each_further_copy_eV": {"rev-vdW-DF2": -1.19, "r²SCAN+rVV10": -1.46, "optB88-vdW": -1.17, "RPBE": -0.41, "range": "1.05 eV, 99% of their mean size (0.29 eV without RPBE)", "signs": "agree"}, "mean_of_all_copies_eV": {"rev-vdW-DF2": -1.65, "r²SCAN+rVV10": -1.96, "optB88-vdW": -1.64, "RPBE": -1.06}, "in_rev-vdW-DF2": {"copies_by_their_bonds": {"I to 3 Cu": 5}, "bonds_to_the_slab_Å": {"I–Cu": "2.58 to 3.05"}, "to_the_nearest_other_copy_Å": "3.86 to 3.90", "mean_bader_charge_e": -0.24, "work_function_eV": 4.88, "largest_move_of_a_slab_atom_Å": 0.09, "the_last_copy's_wavenumbers_cm-1": "63 67 111", "structure_Å": "I 6.96 -0.37 2.25; I 0.04 1.72 2.25; I -1.38 6.38 2.25; I 4.97 5.97 2.23; I 3.91 2.17 2.22"}}, {"copies": 6, "per_nm²": 6.7, "each_further_copy_eV": {"rev-vdW-DF2": -0.73, "r²SCAN+rVV10": -0.95, "optB88-vdW": -0.69, "RPBE": 0.11, "range": "1.06 eV, 171% of their mean size (0.26 eV without RPBE)", "signs": "differ, but only by RPBE's"}, "mean_of_all_copies_eV": {"rev-vdW-DF2": -1.49, "r²SCAN+rVV10": -1.79, "optB88-vdW": -1.48, "RPBE": -0.86}, "in_rev-vdW-DF2": {"copies_by_their_bonds": {"I to 3 Cu": 6}, "bonds_to_the_slab_Å": {"I–Cu": "2.55 to 2.88"}, "to_the_nearest_other_copy_Å": "3.73", "mean_bader_charge_e": -0.24, "work_function_eV": 4.93, "largest_move_of_a_slab_atom_Å": 0.1, "the_last_copy's_wavenumbers_cm-1": "64 83 113", "structure_Å": "I -2.35 4.86 2.24; I 7.43 1.05 2.24; I 1.53 6.24 2.24; I 4.29 3.72 2.24; I 0.79 2.18 2.24; I 3.55 -0.33 2.25"}}, {"copies": 7, "per_nm²": 7.8, "each_further_copy_eV": {"rev-vdW-DF2": -0.71, "r²SCAN+rVV10": -0.91, "optB88-vdW": -0.69, "RPBE": 0.1, "range": "1.01 eV, 168% of their mean size (0.22 eV without RPBE)", "signs": "differ, but only by RPBE's"}, "mean_of_all_copies_eV": {"rev-vdW-DF2": -1.38, "r²SCAN+rVV10": -1.67, "optB88-vdW": -1.37, "RPBE": -0.73}, "in_rev-vdW-DF2": {"copies_by_their_bonds": {"I to 3 Cu": 6, "I to 1 Cu": 1}, "bonds_to_the_slab_Å": {"I–Cu": "2.50 to 2.83"}, "to_the_nearest_other_copy_Å": "3.71 to 3.83", "mean_bader_charge_e": -0.23, "work_function_eV": 5.03, "largest_move_of_a_slab_atom_Å": 0.1, "the_last_copy_is_bonded": "I to 1 Cu", "the_last_copy's_wavenumbers_cm-1": "67 67 107", "structure_Å": "I 7.18 4.48 2.23; I -0.19 1.90 2.24; I 0.43 5.84 2.24; I -2.39 8.42 2.23; I 3.53 3.34 2.24; I 4.09 7.00 2.23; I 6.35 0.74 2.48"}}], "denser_layers": "With 9 copies DFT's relaxations left no such layer: two copies came within bonding distance (4 starts). So the last row is where the search ended, and a real layer may saturate before or after it.", "whether_the_methods_agree_on_further_copies": {"margin_eV": 0.05, "on_each_member's_sign": {"agree": 5, "disagree": 2}, "on_each_pair's_order": {"agree": 14, "disagree": 1, "too_close_to_tell": 6}}, "run_times": ["a search for a fragment's layers with the learned potential PET-MAD (73 atoms): 1,301 s on 16 vCPUs (Intel Xeon).", "anneals by molecular dynamics, and relaxations with a learned potential, and not DFT, 8 runs (65 to 73 atoms): 81 to 177 s each on one shared H100.", "relaxations with a learned potential, and not DFT, 8 runs (65 to 73 atoms): 1 to 2 s each on one shared H100.", "rev-vdW-DF2 relaxation of a slab in our DFT code, 31 runs (64 to 73 atoms): 33 to 677 s each on 16 vCPUs (AMD EPYC, Intel Xeon).", "rev-vdW-DF2 single point on a slab in our DFT code, with a search for lower electronic states, 9 runs (64 to 71 atoms): 61 to 1,126 s each on 16 vCPUs (AMD EPYC, Intel Xeon).", "r²SCAN+rVV10 single point on a slab in our DFT code, with a search for lower electronic states, 8 runs (64 to 71 atoms): 156 to 509 s each on 16 vCPUs (AMD EPYC, Intel Xeon).", "optB88-vdW single point on a slab in our DFT code, with a search for lower electronic states, 8 runs (64 to 71 atoms): 50 to 217 s each on 16 vCPUs (AMD EPYC, Intel Xeon).", "RPBE single point on a slab in our DFT code, with a search for lower electronic states, 8 runs (64 to 71 atoms): 42 to 112 s each on 16 vCPUs (AMD EPYC, Intel Xeon).", "rev-vdW-DF2 force constants of an adsorbate by finite differences in our DFT code, 7 runs (65 to 71 atoms): 72 to 143 s each on 16 vCPUs (AMD EPYC, Intel Xeon)."]}